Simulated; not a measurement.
{"formula": "AuSn2", "space_group": "Pbca", "property": "surface energy and work function", "of": {"face": "(0 1 0)", "termination": "Sn, with Au at 0.87 Å beneath it as cut"}, "method": {"name": "r²SCAN on a slab", "program": "dft", "known_error": "In our r²SCAN tests, work functions were 0.2 eV too low on average and up to 0.7 (37 faces of 16 crystals), and five elements' mean surface energies within 21% of measurement; compounds' are untested."}, "notes": ["The surface stress is rough: in our test on one face of a metal, it went from 0.8 to 1.9 N/m with the mesh and the thickness.", "The cut parts a slightly buckled plane of atoms, and a face that ends in the whole plane can have very different values.", "The cut breaks 9.6 Au–Sn (2.75 to 2.78 Å) and 9.6 Sn–Sn (2.91 to 3.58 Å) bonds per nm², for the two new faces together.", "The slab is bare and stoichiometric. A learned potential (PET-OMat) chose its cut and starting positions, from which r²SCAN relaxed it. A reconstruction may have been missed, and no other thickness was tried.", "The values leave out spin–orbit coupling.", "The remaining notes are on the crystal's structure and ground state.", "r²SCAN puts grey tin, the reference for Sn, about 0.1 eV per atom too far below white tin, the metal (against the real difference in Mehl et al., arXiv:2010.07168). So a metal's formation energy can be about 0.1 eV too high for each Sn atom, as our fit to measured intermetallics also finds, with a wide scatter. That changes its energy above the hull only where elemental Sn is a competing phase."], "values": {"surface_energy_J_per_m2": 0.66, "work_function_eV": 4.29, "tensile_surface_stress_averaged_over_directions_N_per_m": 0.7, "outer_atoms_move_out_from_slab_middle_A": {"Sn": -0.27}}, "structure": {"cell": {"a": 6.95, "b": 7.069, "c": 12.042}, "sites": [["Au", "8c", 0.0105, 0.1179, 0.1188], ["Sn", "8c", 0.1283, 0.0179, 0.6732], ["Sn", "8c", 0.1452, 0.259, 0.412]], "relaxed_in": "r²SCAN", "starting_structure": "a measured one from the Crystallography Open Database", "slab": {"atoms": 48, "thickness_A": 14.1, "surface_cell": {"a": 6.95, "b": 12.04, "gamma": 90.0}}}, "ground_state": {"method": "r²SCAN", "program": "dft", "energy_above_hull_meV_per_atom": 8, "magnetic_order": "none"}, "notes_on_the_results": {"notes": ["Another cut of this face gives 0.7 J/m²."]}, "run_times": {"this_property": ["The learned potential PET-OMat, first guess at the structure, which DFT may not use (24 atoms): 9 s on 4 vCPUs (AMD EPYC).", "The learned potential PET-OMat, screening and relaxations of candidate slabs, 3 runs (at most 112 atoms): from 2.6 min (1 face) to 10 min (12 faces) on 16 vCPUs (AMD EPYC), summing to 16 min.", "r²SCAN relaxation in a fixed cell, 6 runs (cell with vacuum): from 51 s (24 atoms, 36 k-points, 7 steps) to 3.1 min (48 atoms, 18 k-points, 7 steps) on 16 vCPUs (AMD EPYC), summing to 12 min.", "r²SCAN single point, 9 runs: from 39 s (24 atoms, 64 k-points, cell with vacuum) to 2.7 min (48 atoms, 40 k-points, cell with vacuum) on 16 vCPUs (AMD EPYC), summing to 12 min.", "Together these used 11 vCPU-hours.", "These runs were for 6 cuts of its faces together."]}}